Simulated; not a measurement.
{"formula": "Rb2Se", "space_group": "Pnma", "property": "refractive index and optical absorption", "method": {"name": "r²SCAN+rVV10 by independent particles, moved to HSE06's gap, without excitons, local fields, phonons or spin–orbit coupling", "program": "dft", "known_error": "In our tests on 54 crystals with direct gaps over 1.2 eV, it missed the refractive index measured below the gap by 3% on average, while Abbe numbers were about a quarter too high, and absorption near the edge was often only half the measured."}, "notes": ["The onsets share the error of HSE06's gap. In our tests on 150 semiconductors to which it gave 1 to 4 eV, HSE06 missed the measured gap by 0.3 eV on average, and was up to about 1 eV too narrow in ionic ones.", "The remaining notes are on the crystal's structure and ground state.", "The gap in r²SCAN+rVV10 is typically 20 to 30% too narrow, by our tests."], "caution": "Some of these results are doubtful; see the notes after them.", "values": {"refractive_index_at_long_wavelengths": 1.91, "electronic_permittivity": 3.66, "refractive_index_at_589_nm": 2.02, "refractive_index_at_589_nm_by_polarisation": {"along a": 2.01, "along b": 2.0, "along c": 2.03}, "birefringence_at_long_wavelengths": 0.019, "birefringence_at_589_nm": 0.025, "abbe_number": null, "onset_of_direct_absorption_at_1_per_μm_eV": 2.93, "onset_above_band_gap_eV": 0.18, "onset_of_direct_absorption_at_10_per_μm_eV": 3.82, "direct_absorption_at_589_nm_per_μm": 0, "efficiency_of_an_ideal_solar_cell_0.5_μm_thick_by_direct_absorption_percent": 5.4}, "structure": {"cell": {"a": 8.404, "b": 5.233, "c": 10.293}, "sites": [["Rb", "4c", 0.0272, 0.25, 0.1772], ["Rb", "4c", 0.1515, 0.25, 0.5734], ["Se", "4c", 0.2474, 0.25, 0.8876]], "relaxed_in": "r²SCAN+rVV10", "starting_structure": "a guess, made by putting other elements into another crystal's structure, and relaxing or resizing it with learned potentials"}, "ground_state": {"method": "r²SCAN+rVV10", "program": "dft", "energy_above_hull_meV_per_atom": 0, "magnetic_order": "none"}, "notes_on_the_results": {"notes": ["Every transition is moved up by 0.43 eV, which makes the least direct gap 2.74 eV, as in HSE06. That is also its band gap.", "The transition across r²SCAN+rVV10's least direct gap, at Γ, is forbidden or nearly so: its Kane energy 2|p|²/m is under 0.01 eV. The first transition at that point whose mean Kane energy is 1 eV or more lies 0.09 eV higher.", "Some polarisation reaches 1 per μm at 2.85 eV, and at 3.03 eV all of them do, a spread of 0.18 eV. By axis, it is first reached at 2.85 eV along a, 3.00 eV along b and 3.03 eV along c.", "Up to 10 eV, the mean ε₂, smoothed by 0.1 eV, has a peak of 6.5 at 4.9 eV.", "The mean index rises by 0.0970 from 656 to 486 nm, for an Abbe number of 10.5, which doesn't count, since the crystal absorbs at or near those wavelengths.", "Sunlight (AM1.5G) offers 3.6 mA/cm² above the band gap of 2.74 eV, of which a film 500 nm thick on a mirror, with no reflection at its front, absorbs 2.4. With only the radiative loss of a perfect absorber with that gap, a film's efficiency would be 5.4%.", "Spin–orbit coupling, which is left out, narrows the band gap by 0.05 eV, and may move the onsets by as much."]}, "run_times": {"this_property": ["HSE06 single point with band energies (12 atoms, 45 k-points, bands at 7 k-points): 56 s on 16 vCPUs (Intel Xeon).", "r²SCAN+rVV10 single point with independent-particle optics (12 atoms, 54 k-points, 145 bands, k·p interpolation between the k-points): 1.7 min on 4 vCPUs (Intel Xeon).", "r²SCAN+rVV10 single point with independent-particle optics (12 atoms, 54 k-points, 1 k-point for the optics, 26 empty bands): 47 s on 4 vCPUs (Intel Xeon).", "Together these used 25 vCPU-minutes."]}}